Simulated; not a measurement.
{"formula": "YScZn", "space_group": "I4mm", "property": "a calculation that gave no result", "of": {"calculation": "the spins' linear response", "settings": {"transition": "Néel", "functional": "r2SCAN"}}, "method": {"name": "the spins' linear response, for the crystal as relaxed in r²SCAN", "program": "dft"}, "caution": "The crystal's structure or ground state is in some doubt; see the notes after the results.", "structure": {"cell": {"a": 3.447, "c": 11.848}, "sites": [["Y", "2a", 0, 0, 0], ["Sc", "2a", 0, 0, 0.2897], ["Zn", "2a", 0, 0, 0.6623]], "relaxed_in": "r²SCAN", "starting_structure": "a calculated one from the Alexandria database"}, "ground_state": {"method": "r²SCAN", "program": "dft", "energy_above_hull_meV_per_atom": 57, "magnetic_order": "antiferromagnetic"}, "notes_on_the_results": {"notes": ["The calculation in r²SCAN gave no ordering temperature. The response couldn't be completed, as happens where a moment dies on the finer mesh or the state is unstable, so there are no values.", "The remaining notes are on the crystal's structure and ground state.", "Another structure of this formula, one from OQMD in space group Pnma, lies 53 meV per atom below the crystal.", "DFT often gives a metal weak moments that the real one lacks, so this one's may not be real."]}, "run_times": {"this_calculation": ["r²SCAN single point (6 atoms, 108 k-points, spin-polarised, light settings): 20 s on 4 vCPUs (Intel Xeon).", "r²SCAN single point with exchange couplings, stopped by an error (6 atoms, 756 k-points, spin-polarised): 3.2 min on 16 vCPUs (Intel Xeon).", "Together these used 53 vCPU-minutes."]}}